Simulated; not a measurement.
{"series": "Loss of NEtMe from M(NEtMe)(OMe)3 as a radical, in the gas", "what_changes": "the central atom, M", "about": "These values are gathered from the members' own records, and the series may have further members that aren't given here. A pair of members is compared in the methods that have both. The methods disagree on it if two put it in opposite orders, each by more than any stated margin, and it's otherwise too close to tell if one is within that margin. Signs are counted likewise. A percentage is null where the mean size is within the margin. Agreement between methods doesn't show that they're right.", "quantities": [{"quantity": "the reaction's enthalpy at 298 K, in kJ/mol", "methods_and_checks": [{"for": ["Ti(NEtMe)(OMe)3", "Zr(NEtMe)(OMe)3", "Hf(NEtMe)(OMe)3"], "about": "Single points, in Gaussian bases, on PBE0-D3(BJ) structures, with shared vibrational and spin–orbit terms. CCSD(T) is in a triple-zeta basis, with MP2's correction to quadruple zeta. A member may never have been made. The check that follows covers only the members that are marked as within it. On 30 measured transition metals' bond enthalpies (nearly all to F, Cl or methyl, and none of them to Zr or Hf), ωB97M-V is off by a mean of 18 kJ/mol (4.8%), and passes the marks that were set beforehand."}, {"for": ["Si(NEtMe)(OMe)3"], "about": "Single points, in Gaussian bases, on PBE0-D3(BJ) structures, with shared vibrational and spin–orbit terms. CCSD(T) is in a triple-zeta basis, with MP2's correction to quadruple zeta. A member may never have been made. The check that follows covers only the members that are marked as within it. On 36 measured main-group bond enthalpies (nearly all to H, halogens or alkyls, and none of them to Ga or In), ωB97M-V is off by a mean of 10 kJ/mol (3.1%), and passes the marks that were set beforehand."}], "members": [{"member": "Ti(NEtMe)(OMe)3", "note": "ωB97M-V's reaction energy is 29 kJ/mol below CCSD(T)'s 315 (both electronic), so the main value is unsure.", "ωB97M-V": 275.0, "PBE0-D3(BJ)": 278.4, "r²SCAN-D4": 292.5, "ωB97M(2)": 296.2, "CCSD(T)": 303.6}, {"member": "Zr(NEtMe)(OMe)3", "ωB97M-V": 353.8, "PBE0-D3(BJ)": 340.6, "r²SCAN-D4": 330.2, "ωB97M(2)": 356.6, "CCSD(T)": 360.2}, {"member": "Hf(NEtMe)(OMe)3", "ωB97M-V": 375.4, "PBE0-D3(BJ)": 357.6, "r²SCAN-D4": 348.0, "ωB97M(2)": 378.7, "CCSD(T)": 380.7}, {"member": "Si(NEtMe)(OMe)3", "ωB97M-V": 434.0, "PBE0-D3(BJ)": 404.2, "r²SCAN-D4": 387.9, "ωB97M(2)": 432.2, "CCSD(T)": 432.2}], "agreement": {"margin": 4.0, "all methods": {"on_each_member's_sign": {"agree": 4, "disagree": 0}, "on_each_pair's_order": {"agree": 6, "disagree": 0}}, "PBE0-D3(BJ) against ωB97M-V": {"on_each_member's_sign": {"agree": 4, "disagree": 0}, "on_each_pair's_order": {"agree": 6, "disagree": 0}, "mean_difference": -14.3, "mean_absolute_difference_as_percent_of_the_mean_size": 4.5, "mean_absolute_difference_in_changes_between_members_as_percent_of_their_mean_size": 20.9}, "r²SCAN-D4 against ωB97M-V": {"on_each_member's_sign": {"agree": 4, "disagree": 0}, "on_each_pair's_order": {"agree": 6, "disagree": 0}, "mean_difference": -19.9, "mean_absolute_difference_as_percent_of_the_mean_size": 8.0, "mean_absolute_difference_in_changes_between_members_as_percent_of_their_mean_size": 39.0}, "ωB97M(2) against ωB97M-V": {"on_each_member's_sign": {"agree": 4, "disagree": 0}, "on_each_pair's_order": {"agree": 6, "disagree": 0}, "mean_difference": 6.38, "mean_absolute_difference_as_percent_of_the_mean_size": 2.0, "mean_absolute_difference_in_changes_between_members_as_percent_of_their_mean_size": 13.9}, "CCSD(T) against ωB97M-V": {"on_each_member's_sign": {"agree": 4, "disagree": 0}, "on_each_pair's_order": {"agree": 6, "disagree": 0}, "mean_difference": 9.62, "mean_absolute_difference_as_percent_of_the_mean_size": 2.9, "mean_absolute_difference_in_changes_between_members_as_percent_of_their_mean_size": 18.5}}}, {"quantity": "the length of the bond that breaks, in Å", "methods_and_checks": ["Relaxed in PBE0-D3(BJ), in the DFT code. On 33 measured gas-phase bond lengths, PBE0-D3(BJ) is off by a mean of 0.009 Å (0.5%), and passes the marks that were set beforehand."], "members": [{"member": "Ti(NEtMe)(OMe)3", "PBE0-D3(BJ)": 1.882}, {"member": "Zr(NEtMe)(OMe)3", "PBE0-D3(BJ)": 2.056}, {"member": "Hf(NEtMe)(OMe)3", "PBE0-D3(BJ)": 2.044}, {"member": "Si(NEtMe)(OMe)3", "PBE0-D3(BJ)": 1.699}]}]}